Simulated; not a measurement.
{"formula": "Ti4GaAl5", "space_group": "P4/m", "property": "plasma frequency and Fermi velocity", "method": {"name": "r²SCAN", "program": "The DFT code and BoltzTraP2 26.3.1", "known_error": "In our tests on 28 metals, its plasma frequencies missed the measured ones by 13% in the median and were mostly too high, most of all in the magnets Fe and FeSn, at 1.7 and 2.6 times the measured."}, "notes": ["BoltzTraP2 interpolated the bands from 496 irreducible k-points. The sums over the Fermi surface are at 300 K, without spin–orbit coupling. The plasma frequency is Drude's, unscreened. All electrons are taken to have one mean free path λ, which isn't calculated. Correlations that make electrons heavier are left out."], "structure": {"cell": {"a": 6.281, "c": 3.994}, "sites": [["Ti", "4j", 0.1199, 0.3023, 0], ["Ga", "1b", 0, 0, 0.5], ["Al", "1c", 0.5, 0.5, 0], ["Al", "4k", 0.1907, 0.6008, 0.5]], "relaxed_in": "r²SCAN", "starting_structure": "a calculated one from the Open Quantum Materials Database"}, "values": {"plasma_frequency_eV": 3.26, "rms_fermi_velocity_1e5_m_per_s": 3.32, "resistivity_times_mean_free_path_1e-16_ohm_m2": 16.3, "lowest_plasma_frequency_eV": 3.05, "highest_plasma_frequency_eV": 3.36, "resistivity_times_mean_free_path_along_best_axis_1e-16_ohm_m2": 16.2, "resistivity_times_mean_free_path_along_worst_axis_1e-16_ohm_m2": 16.4}, "ground_state": {"method": "r²SCAN", "program": "dft", "energy_above_hull_meV_per_atom": 12, "magnetic_order": "none"}, "notes_on_the_results": {"notes": ["The plasma frequency is 3.36 eV in the ab plane and 3.05 along c, with a root mean square of 3.26. On their own k-mesh, these sums have 0.58 states per eV and atom at the Fermi level.", "The resistivity times λ is 16.4 × 10⁻¹⁶ Ω m² in the ab plane and 16.2 along c, with a harmonic mean of 16.3."]}, "run_times": {"this_property": ["r²SCAN single point with band energies (10 atoms, 300 k-points, bands at 72 k-points): 19 s on 4 vCPUs (AMD EPYC).", "r²SCAN single point with band energies, 4 runs (10 atoms, 300 k-points): from 7 s (bands at 188 k-points) to 15 s (bands at 320 k-points) on 16 vCPUs (AMD EPYC), summing to 44 s.", "BoltzTraP2, band interpolation and Boltzmann transport, 3 runs (10 atoms, 6 bands): from 3 s (72 irreducible k-points) to 4 s (496 irreducible k-points) on 4 vCPUs (Intel Xeon), summing to 10 s.", "Together these used 14 vCPU-minutes."]}}